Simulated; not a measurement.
{"formula": "C6H4N4O3Zn", "space_group": "P2_1/c", "property": "point defect", "of": {"defect": "Cl on O's site", "site": ["O", "4e", 0.2884, 0.5469, 0.699]}, "method": {"name": "DD-RSH-CAM supercell at one k-point, with the atoms held where r²SCAN+rVV10 left them after a search in PBEsol, and corrected for its size", "program": "VASP 6.6.1, with our DFT code for the band gap and the permittivities, and pydefect 0.10.1 for the correction", "known_error": "Seventeen donors' levels were 0.19 eV from measured ones on average, but the six deeper than 0.1 eV were 0.4 off and the worst 1.7."}, "notes": ["Charges from +3 to −1 were calculated, in a supercell of 144 atoms whose images lie 10.0 Å apart. There, at one mean-value k-point, away from Γ, VASP relaxed 18 defect structures with PBEsol, and then, with r²SCAN+rVV10, the best at each charge that the defect held. A relaxation stops, often at its first step in the second functional, once it is predicted to gain under 4 meV more in the first or 8 meV in the second, and that gain is counted. One that runs out of steps may have up to 50 meV left. The size correction (after Kumagai and Oba) uses a static permittivity of 3.8 to 5.2 by axis. Of three sites it is on the one that is lowest at a charge of +1, by 0.48 and 0.49 eV in PBEsol. Its other charges were started only there, and on another site its levels may differ.", "Only the nearest neighbours are listed, so longer bonds may be left out.", "In our tests on nine oxides of Zn, Cd or main-group metals, DD-RSH-CAM's gap was always wider than the measured one, by 0.7 eV on average. So this gap may be too wide, and levels may lie nearer one edge or both than is given.", "The remaining notes are on the crystal's structure and ground state.", "r²SCAN makes azides too stable beside N₂. So an azide can seem stable though the real one would release energy by giving off N₂.", "The gap in r²SCAN+rVV10 is typically 20 to 30% too narrow, by our tests."], "caution": "Some of these results are doubtful; see the notes after them.", "structure": {"cell": {"a": 8.023, "b": 6.039, "c": 15.501, "beta": 99.05}, "sites": [["Zn", "4e", 0.0827, 0.0982, 0.2287], ["C", "4e", 0.1175, 0.6396, 0.9123], ["C", "4e", 0.1983, 0.7058, 0.5627], ["C", "4e", 0.2103, 0.6235, 0.0042], ["C", "4e", 0.3161, 0.0552, 0.5295], ["C", "4e", 0.397, 0.6174, 0.1684], ["C", "4e", 0.41, 0.0563, 0.6126], ["O", "4e", 0.0068, 0.7109, 0.3964], ["O", "4e", 0.1616, 0.5051, 0.8585], ["O", "4e", 0.2884, 0.5469, 0.699], ["N", "4e", 0.1285, 0.0899, 0.7757], ["N", "4e", 0.2472, 0.0575, 0.8327], ["N", "4e", 0.291, 0.7124, 0.6431], ["N", "4e", 0.3609, 0.022, 0.8852], ["H", "4e", 0.1207, 0.56, 0.5482], ["H", "4e", 0.3265, 0.1884, 0.484], ["H", "4e", 0.4689, 0.63, 0.2333], ["H", "4e", 0.4964, 0.1898, 0.634]], "relaxed_in": "r²SCAN+rVV10", "starting_structure": "a measured one from the Crystallography Open Database"}, "values": {"host_band_gap_eV": 6.01, "stable_charges": [1, 0, -1], "transition_levels": [{"charges": "+1/0", "above_valence_band_eV": 2.54, "below_conduction_band_eV": 3.47}, {"charges": "0/-1", "above_valence_band_eV": 2.85, "below_conduction_band_eV": 3.15}]}, "ground_state": {"method": "r²SCAN+rVV10", "program": "our DFT code", "energy_above_hull_meV_per_atom": 365, "magnetic_order": "none"}, "notes_on_the_results": {"notes": ["VASP then ran DD-RSH-CAM on three of the defect's structures and on the perfect cell, with the atoms held. Those are the states that were stable in r²SCAN or might become so, and the hybrid hasn't tested any other charge. The valence-band top is the perfect cell's highest level, moved by r²SCAN's step from its k-point to the true top, and the gap of 6.0 eV is DD-RSH-CAM's by our DFT code. DD-RSH-CAM's share of exact exchange falls from 100% at short range to 32% at long range, which is the inverse of the crystal's electronic permittivity, and is half way between at 0.4 Å.", "As the Fermi level rises through the gap, the defect's charge goes from +1 to 0, then −1. (+1/0) lies 2.54 eV above the valence-band top and 3.47 eV below the conduction-band bottom. (0/−1) lies 2.85 eV above the valence-band top and 3.15 eV below the conduction-band bottom.", "Counting from the valence-band top, the study from r²SCAN+rVV10's energies, in HSE06's gap of 4.2 eV, has (+1/0) at 1.31 eV; (0/−1) at 1.77 eV. That puts (+1/0) 2.91 eV and (0/−1) 2.45 eV below HSE06's conduction-band bottom.", "At a charge of +1, it has 1 N at 1.71 Å, where O had 1 N at 1.32 Å, and lies 0.8 Å off the site, and one Zn atom has moved 0.7 Å away from the defect's site. At a charge of 0, with one unpaired electron and 79% of the atoms' spin on one N and one Cl, it has 1 Zn at 2.27 Å, 1 N at 2.28 Å and 2 H at 2.51 to 2.62 Å, where O had 1 N at 1.32 Å, 1 Zn at 1.99 Å and 1 H at 2.32 Å, and lies 0.8 Å off the site, and one O atom has moved 1.1 Å away from the defect's site. At a charge of −1, it has 1 Zn at 2.20 Å and 1 H at 2.35 Å, where O had 1 N at 1.32 Å, 1 Zn at 1.99 Å and 1 H at 2.32 Å (of which 1 N is now 2.88 Å away), and lies 0.5 Å off the site, and 2 H atoms have moved 1.3 to 1.6 Å off their sites.", "At a charge of +1, DD-RSH-CAM leaves a force of 1.5 eV/Å, net of any in the perfect cell, on an atom, so that state might gain up to some tenths of an eV by relaxing."]}, "run_times": {"this_property": ["Our DFT code, r²SCAN DFPT permittivity and Born charges with their ground state (72 atoms, 12 k-points, further k-points of its own for the field's response): 62 s on 16 vCPUs (Intel Xeon).", "Our DFT code, RPA@r²SCAN dielectric matrix at one q-point with its ground state (72 atoms, 2 k-points, 3,094 empty bands, 100 eV screening cutoff): 4.8 min on 16 vCPUs (AMD EPYC).", "Our DFT code, DD-RSH-CAM single point (72 atoms, 9 k-points): 4.8 min on 16 vCPUs (Intel Xeon).", "Our DFT code, DD-RSH-CAM's screened stand-in single point with band energies (72 atoms, 9 k-points, bands at 4 k-points): 11 min on 16 vCPUs (Intel Xeon).", "Our DFT code, r²SCAN single point, 2 runs (72 atoms): 9 s (12 k-points) and 19 s (48 k-points) on 16 vCPUs (AMD EPYC).", "Our DFT code, r²SCAN single point with band energies, 4 runs (72 atoms): from 14 s (32 k-points, bands at 4 k-points) to 33 s (12 k-points, bands at 61 k-points) on 16 vCPUs (AMD EPYC), summing to 99 s.", "Our DFT code, HSE06 single point with band energies (72 atoms, 9 k-points, bands at 5 k-points): 7.0 min on 16 vCPUs (AMD EPYC).", "Our DFT code, r²SCAN DFPT Γ-point phonons, permittivity and Born charges with their ground state (72 atoms, 12 k-points, further k-points of its own for the field's response): 4.0 min on 16 vCPUs (AMD EPYC).", "pydefect, finite-size charge corrections, 20 runs: 2 to 3 s each on 4 vCPUs, summing to 47 s.", "Its runs, timed or not, include those on the perfect crystal, and the semilocal search for the defect's structures."]}}